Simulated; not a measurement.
{"formula": "Mn3CoIr12", "space_group": "P4/mmm", "property": "plasma frequency and Fermi velocity", "method": {"name": "r²SCAN", "program": "The DFT code and BoltzTraP2 26.3.1", "known_error": "In our tests on 28 metals, its plasma frequencies missed the measured ones by 13% in the median and were mostly too high, most of all in the magnets Fe and FeSn, at 1.7 and 2.6 times the measured."}, "notes": ["BoltzTraP2 interpolated the bands from 4075 irreducible k-points. The sums over the Fermi surface are at 300 K, without spin–orbit coupling. The plasma frequency is Drude's, unscreened. All electrons are taken to have one mean free path λ, which isn't calculated. Correlations that make electrons heavier are left out.", "These are the figures of the magnetic order that is given, and can change much with that order.", "The remaining notes are on the crystal's structure and ground state.", "r²SCAN puts the magnetic metals Cr, Fe and Co too low in energy beside many of their compounds, so one that has been made can seem unstable, most of all where that element is among its competing phases.", "r²SCAN can give a metal moments that are too large, or that the real one lacks, and can choose the wrong order."], "values": {"plasma_frequency_eV": 4.87, "rms_fermi_velocity_1e5_m_per_s": 3.71, "resistivity_times_mean_free_path_1e-16_ohm_m2": 8.68, "lowest_plasma_frequency_eV": 3.9, "highest_plasma_frequency_eV": 5.28, "resistivity_times_mean_free_path_along_best_axis_1e-16_ohm_m2": 7.49, "resistivity_times_mean_free_path_along_worst_axis_1e-16_ohm_m2": 12.7, "spin_polarisation_of_current_percent": -9}, "structure": {"cell": {"a": 3.808, "c": 15.265}, "sites": [["Mn", "1a", 0, 0, 0], ["Mn", "2g", 0, 0, 0.2522], ["Co", "1b", 0, 0, 0.5], ["Ir", "1c", 0.5, 0.5, 0], ["Ir", "1d", 0.5, 0.5, 0.5], ["Ir", "2h", 0.5, 0.5, 0.2509], ["Ir", "4i", 0, 0.5, 0.1257], ["Ir", "4i", 0, 0.5, 0.377]], "relaxed_in": "r²SCAN", "starting_structure": "a calculated one from the Alexandria database"}, "ground_state": {"method": "r²SCAN", "program": "dft", "energy_above_hull_meV_per_atom": 30, "magnetic_order": "ferrimagnetic"}, "notes_on_the_results": {"notes": ["The plasma frequency is 5.28 eV in the ab plane and 3.90 along c, with a root mean square of 4.87.", "The resistivity times λ is 7.49 × 10⁻¹⁶ Ω m² in the ab plane and 12.7 along c, with a harmonic mean of 8.68.", "The mean plasma frequency is 3.28 eV for the majority spin and 3.60 eV for the minority spin, which add in squares. In these sums the two spins have 0.40 and 0.51 states per eV and atom, with root-mean-square velocities of 3.75 and 3.67 × 10⁵ m/s. With one relaxation time, the current's spin polarisation is 9%, in favour of the minority spin."]}, "run_times": {"this_property": ["r²SCAN single point with band energies, 27 runs (16 atoms, 972 k-points, spin-polarised): from 28 s (bands at 45 k-points) to 3.2 min (bands at 320 k-points) on 16 vCPUs, summing to 46 min.", "BoltzTraP2, band interpolation and Boltzmann transport, 5 runs (16 atoms): from 5 s (37 bands, 45 irreducible k-points) to 27 s (38 bands, 1,539 irreducible k-points) on 4 vCPUs (Intel Xeon), summing to 55 s.", "BoltzTraP2, band interpolation and Boltzmann transport (16 atoms, 38 bands, 4,075 irreducible k-points): 2.0 min on 32 vCPUs (AMD EPYC).", "Together these used 13 vCPU-hours."]}}